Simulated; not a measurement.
{"formula": "C11H14Cl3NO6", "space_group": "P2_1", "property": "orbital make-up of the electronic states", "method": {"name": "r²SCAN+rVV10, with Löwdin's projections of the states", "program": "our DFT code", "known_error": "In our tests on 61 crystals, our DFT code and VASP agreed within 0.05 eV on a centre and 1 point on a share nine times in ten, but another choice of orbitals often changes a share by 10 to 60% of itself, and typically moves a centre by 0.1 eV, or by 0.3 for an early metal's d and 0.7 for a metal's p."}, "notes": ["Our DFT code projects the states on free atoms' orbitals, made orthogonal by Löwdin's method, and our own script averages over energy, so counts and shares are approximate.", "A shell's centre is the mean energy of the middle 80% of its filled states, over all its element's atoms, and its marks are the means around their 10% and 90% points. Its count includes its share of the bonds, so a formally empty shell has one too.", "What a shell has below the lowest energy that is counted, as in the 2s bands of N, O and F, is left out, so its count can be short.", "Energies are from the valence-band top, and states are counted down to −12 eV. A shell may have gaps between its marks, so its centre is a mean and needn't be a level. Weight in a distant band can pull a mark far out, and the centre too.", "The shares of the highest filled and the lowest empty state are means over any states that are degenerate with them. Those within 0.3 eV can differ, since a flatter band nearby can outweigh that state.", "The rest of the states lies in shells that aren't named, such as most elements' outer s, or in no orbital, as between the atoms.", "The remaining notes are on the crystal's structure and ground state.", "In a crystal of molecules, the gap in r²SCAN+rVV10 was typically 35 to 45% narrower than by G₀W₀ in our tests."], "values": {"filled_shells": {"C 2p": {"electrons_per_atom": 2.5, "centre_eV": -5.15, "lower_mark_eV": -9.1, "upper_mark_eV": -1.8}, "H 1s": {"electrons_per_atom": 0.7, "centre_eV": -4.8, "lower_mark_eV": -9.9, "upper_mark_eV": -1.4}, "O 2p": {"electrons_per_atom": 4.5, "centre_eV": -3.49, "lower_mark_eV": -8.1, "upper_mark_eV": -0.3}, "N 2p": {"electrons_per_atom": 3.6, "centre_eV": -2.9, "lower_mark_eV": -8.1, "upper_mark_eV": -0.7}, "Cl 3p": {"electrons_per_atom": 5.0, "centre_eV": -2.66, "lower_mark_eV": -6.5, "upper_mark_eV": -1.2}}, "shares_within_0.3_eV_of_the_valence_band_top_percent": {"O 2p": 70, "C 2p": 17, "H 1s": 7, "N 2p": 2, "Cl 3p": 1, "the rest": 3}, "shares_within_0.3_eV_of_the_conduction_band_bottom_percent": {"C 2p": 33, "Cl 3p": 26, "N 2p": 13, "O 2p": 7, "H 1s": 1, "the rest": 20}, "shares_of_the_highest_filled_state_percent": {"O 2p": 70, "C 2p": 20, "H 1s": 5, "Cl 3p": 1, "the rest": 3}, "shares_of_the_lowest_empty_state_percent": {"C 2p": 42, "Cl 3p": 18, "N 2p": 18, "O 2p": 9, "H 1s": 1, "the rest": 11}}, "structure": {"cell": {"a": 8.864, "b": 5.994, "c": 13.52, "beta": 98.94}, "sites": [["C", "2a", 0.0398, 0, 0.2651], ["C", "2a", 0.1401, 0.0712, 0.1896], ["C", "2a", 0.2152, 0.0232, 0.962], ["C", "2a", 0.2508, 0.5575, 0.534], ["C", "2a", 0.2491, 0.3234, 0.1028], ["C", "2a", 0.2788, 0.0845, 0.069], ["C", "2a", 0.4064, 0.4162, 0.149], ["C", "2a", 0.4176, 0.0807, 0.7065], ["C", "2a", 0.4245, 0.4809, 0.2588], ["C", "2a", 0.4523, 0.0606, 0.0911], ["C", "2a", 0.4674, 0.3258, 0.5783], ["H", "2a", 0.091, 0.0402, 0.9496], ["H", "2a", 0.1623, 0.4389, 0.547], ["H", "2a", 0.2135, 0.7264, 0.5476], ["H", "2a", 0.193, 0.4332, 0.0442], ["H", "2a", 0.2447, 0.851, 0.9479], ["H", "2a", 0.2621, 0.132, 0.9097], ["H", "2a", 0.2722, 0.542, 0.4568], ["H", "2a", 0.3291, 0.9596, 0.7168], ["H", "2a", 0.3365, 0.6062, 0.2645], ["H", "2a", 0.4003, 0.2304, 0.75], ["H", "2a", 0.4366, 0.5556, 0.1041], ["H", "2a", 0.4176, 0.8429, 0.3789], ["H", "2a", 0.4709, 0.3202, 0.4981], ["H", "2a", 0.4903, 0.2155, 0.3406], ["O", "2a", 0.1434, 0.292, 0.1736], ["O", "2a", 0.388, 0.518, 0.6019], ["O", "2a", 0.396, 0.1288, 0.6019], ["O", "2a", 0.3956, 0.2972, 0.3178], ["O", "2a", 0.4731, 0.4034, 0.9292], ["O", "2a", 0.484, 0.739, 0.8607], ["N", "2a", 0.2112, 0.9396, 0.1392], ["Cl", "2a", 0.0426, 0.7077, 0.2806], ["Cl", "2a", 0.1027, 0.1306, 0.3819], ["Cl", "2a", 0.1512, 0.5854, 0.7821]], "relaxed_in": "r²SCAN+rVV10", "starting_structure": "a measured one from the Crystallography Open Database"}, "ground_state": {"method": "r²SCAN+rVV10", "program": "our DFT code", "energy_above_hull_meV_per_atom": 318, "magnetic_order": "none"}, "run_times": {"this_property": ["Our DFT code, r²SCAN+rVV10 single point with density of states (70 atoms, 45 k-points, 350-point k-mesh for the density of states): 4.1 min on 16 vCPUs (AMD EPYC)."]}}